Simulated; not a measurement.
{"formula": "Rb3Tm2Cu4Br13", "space_group": "Pn-3", "property": "surface energy and band edges", "of": {"face": "(1 1 1)", "termination": "3 Cu, with 3 Br at 0.54 Å beneath it as cut"}, "method": {"name": "r²SCAN+rVV10 on a slab", "program": "our DFT code"}, "notes": ["The cut breaks 8.8 Rb–Br (3.53 to 4.17 Å) and 2.9 Cu–Br (2.43 Å) bonds per nm², for the two new faces together.", "The slab is bare and stoichiometric. A learned potential (PET-OMat) chose its cut and starting positions, from which r²SCAN+rVV10 relaxed it, with its middle held.", "The remaining notes are on the crystal's structure and ground state.", "Tm is calculated as trivalent, with its 4f electrons held in the core, so their moment and levels are left out. Its PAW file is pslibrary's, regenerated with an added f projector that was set by agreement with VASP.", "r²SCAN+rVV10 puts Cu's and Ag's filled d levels too high, so such a compound's gap is typically 1 to 2 eV too narrow, and can close."], "caution": "Some of these results are doubtful; see the notes after them.", "structure": {"origin_choice": 2, "cell": {"a": 10.889}, "sites": [["Rb", "6d", 0.25, 0.75, 0.75], ["Tm", "4b", 0, 0, 0], ["Cu", "8e", 0.3781, 0.3781, 0.3781], ["Br", "2a", 0.25, 0.25, 0.25], ["Br", "24h", 0.0146, 0.2503, 0.9733]], "relaxed_in": "r²SCAN+rVV10", "starting_structure": "a measured one from the Crystallography Open Database", "slab": {"atoms": 132, "thickness_A": 18.9, "surface_cell": {"a": 15.4, "b": 15.4, "gamma": 60.0}}}, "values": {"surface_energy_J_per_m2": null, "ionisation_energy_eV": null, "electron_affinity_eV": null}, "ground_state": {"method": "r²SCAN+rVV10", "program": "our DFT code", "energy_above_hull_meV_per_atom": 10, "magnetic_order_without_4f_moments": "none"}, "notes_on_the_results": {"notes": ["More than 3.5 Å below the face, neighbouring atoms move 0.5 Å against each other as the slab relaxes, so it may no longer be a piece of this crystal. So its figures are unreliable, and none is given as a value.", "The remaining notes are on the crystal's structure and ground state.", "r²SCAN binds monovalent Cu in halides too weakly against divalent Cu and the metal, by 0.3 to 0.5 eV for each Cu atom in our tests against measurement. So it makes the real CuCl, CuBr and CuI unstable, and halides with less Cu too stable. Tm's empty 4f level may really lie below the conduction band, and narrow the gap."], "on_the_method": {"known_error": "None applies, since it gives no value."}}, "run_times": {"this_property": ["The learned potential PET-OMat, first guess at the structure, which DFT may not use (44 atoms): 10 s on 4 vCPUs (AMD EPYC).", "The learned potential PET-OMat, screening and relaxations of candidate slabs, 6 runs: from 11 s (at most 128 atoms) to 10 min (at most 200 atoms, 6 faces) on 16 vCPUs, summing to 24 min.", "Our DFT code, r²SCAN+rVV10 relaxation in a fixed cell, 6 runs (cell with vacuum): from 71 s (88 atoms, 4 k-points, 7 steps) to 7.5 min (176 atoms, 2 k-points, 8 steps) on 16 vCPUs, summing to 21 min.", "Our DFT code, r²SCAN+rVV10 single point, 25 runs: from 18 s (44 atoms, 16 k-points) to 16 min (132 atoms, 20 k-points, cell with vacuum) on 16 vCPUs, summing to 83 min.", "Our DFT code, r²SCAN+rVV10 single point with band energies, 5 runs: from 8 s (44 atoms, 3×3×3 k-mesh, bands at 1 k-point) to 9.5 min (176 atoms, 2 k-points, bands at 10 k-points, cell with vacuum) on 16 vCPUs, summing to 15 min.", "Our DFT code, HSE06 single point with band energies (44 atoms, 4 k-points, bands at 1 k-point): 3.9 min on 32 vCPUs (Intel Xeon).", "Our DFT code, HSE06 single point (44 atoms, 4 k-points, cell with vacuum): 38 min on 16 vCPUs (AMD EPYC).", "Together these used 50 vCPU-hours.", "These runs were for 7 cuts of its faces together."]}}